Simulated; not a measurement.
{"formula": "Bi2ScInO6", "space_group": "R3", "property": "dielectric response", "method": {"name": "r²SCAN perturbation theory, at 0 K", "program": "dft", "known_error": "In our tests of r²SCAN on salts of Pb or Bi, without spin–orbit coupling, the static permittivity was typically 17% from the measured one and up to 68% (12 crystals), and no electronic permittivity under 10 was compared with a measurement."}, "notes": ["r²SCAN can greatly overstate the polar distortion of a salt of Pb or Bi, and the frequencies and the static permittivity may then be well off.", "The indices and the reflectance, at normal incidence, hold well below the gap and above the vibrations, and the polarisability is by Clausius and Mossotti's relation. A single permittivity is a mean over directions, and the single index and the reflectance follow from the mean electronic permittivity. The principal indices are listed lowest first, and the birefringence is their spread.", "Tensors have x along a and y in the plane of a and b, and a Born tensor is that of the atom at its site's listed position, with a row for each direction of the field. An element's sites are numbered in the structure's order.", "The listed frequencies are harmonic, at Γ and transverse, with each degenerate set given once. Stability away from Γ wasn't calculated.", "The static permittivity is for a cell that keeps its shape, so it leaves out any part from a piezoelectric strain.", "The remaining notes are on the crystal's structure and ground state.", "With spin–orbit coupling a gap in r²SCAN is usually too narrow, so it needn't be nearer the real one than the gap without."], "caution": "Some of these results are doubtful; see the notes after them.", "values": {"static_permittivity": 34.0, "electronic_permittivity": 5.36, "ionic_permittivity": 28.6, "refractive_index": 2.32, "principal_refractive_indices": [2.265, 2.34, 2.34], "birefringence": 0.075, "reflectance_below_the_gap": 0.157, "electronic_polarisability_Å3_per_formula_unit": 20.0, "static_permittivity_tensor": [[38.8, 0, 0], [0, 38.8, 0], [0, 0, 24.5]], "electronic_permittivity_tensor": [[5.48, 0, 0], [0, 5.48, 0], [0, 0, 5.13]], "born_charges_e": [{"site": "Bi1", "mean": 4.44, "tensor": [[4.48, -0.38, 0], [0.38, 4.48, 0], [0, 0, 4.36]]}, {"site": "Bi2", "mean": 4.51, "tensor": [[4.66, 0.43, 0], [-0.43, 4.66, 0], [0, 0, 4.2]]}, {"site": "Sc", "mean": 3.84, "tensor": [[3.99, -0.02, 0], [0.02, 3.99, 0], [0, 0, 3.54]]}, {"site": "In", "mean": 3.49, "tensor": [[3.57, -0.05, 0], [0.05, 3.57, 0], [0, 0, 3.32]]}, {"site": "O1", "mean": -2.74, "tensor": [[-2.46, -0.25, 0.85], [-0.02, -3.22, 0.11], [0.83, -0.07, -2.54]]}, {"site": "O2", "mean": -2.68, "tensor": [[-3.18, 0.08, 0.51], [-0.17, -2.27, 0.56], [0.34, 0.65, -2.6]]}], "infrared_active_frequencies_cm-1": [76, 109, 136, 150, 215, 222, 260, 265, 280, 292, 328, 329, 367, 442, 473, 512, 531, 645], "permittivity_that_each_adds": [7.0, 0.04, 5.63, 2.13, 2.12, 5.91, 0.24, 0.0, 0.41, 2.16, 0.2, 1.67, 0.29, 0.35, 0.01, 0.41, 0.07, 0.0], "other_optical_frequencies_cm-1": [], "highest_polar_longitudinal_frequency_cm-1": 645}, "structure": {"cell": {"a": 5.806, "c": 14.532}, "sites": [["Bi", "3a", 0, 0, 0], ["Bi", "3a", 0, 0, 0.4999], ["Sc", "3a", 0, 0, 0.2148], ["In", "3a", 0, 0, 0.7156], ["O", "9b", 0.0962, 0.3575, 0.2755], ["O", "9b", 0.0968, 0.7286, 0.777]], "relaxed_in": "r²SCAN", "starting_structure": "a calculated one from the Alexandria database"}, "ground_state": {"method": "r²SCAN", "program": "dft", "energy_above_hull_meV_per_atom": 31, "magnetic_order": "none"}, "notes_on_the_results": {"notes": ["The k-mesh may be coarse for the vibrations. It wasn't refined further, since a small error in their forces would change the static permittivity by under 4%.", "Of the 28.6 that the ions add to the mean permittivity, 7.00 comes from the vibration at 76 cm⁻¹ (kinetic energy 86% Bi), 5.91 from that at 222 cm⁻¹ (51% O and 39% In) and 5.63 from that at 136 cm⁻¹ (43% Bi, 29% In and 22% O). The polar vibrations' mean frequency, weighted by what each adds and taken over inverse squares, is 125 cm⁻¹.", "The lowest optical vibration's kinetic energy is 86% Bi, and the highest one's 100% O.", "The remaining notes are on the crystal's structure and ground state.", "Without spin–orbit coupling, a wide gap in r²SCAN of an oxide of Bi is typically within about 10% of the measured edge of absorption."]}, "run_times": {"this_property": ["r²SCAN DFPT Γ-point phonons, permittivity and Born charges with their ground state (10 atoms, 4×4×4 k-mesh, further k-points of its own for the field's response): 53 s on 16 vCPUs (Intel Xeon)."]}}